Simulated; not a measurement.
{"formula": "GeO2", "space_group": "I4/m", "property": "Bader charges", "method": {"name": "r²SCAN, with Bader's analysis of the density", "program": "our DFT code", "known_error": "In our tests on over 100 crystals, our DFT code's and VASP's mean charges of an element differed by 0.01 e in the median, and by about 0.3 e at most, in perchlorates, where our DFT code's match a calculation with all the electrons."}, "notes": ["A Bader charge is not an oxidation state: in a salt it's usually smaller, and in an alloy it also counts how the atoms share the space.", "Our own script averages the atoms' charges, and gives any maximum of the density on a bond between two like atoms of a non-metal or metalloid to those atoms.", "The remaining notes are on the crystal's structure and ground state.", "The gap in r²SCAN is typically 20 to 30% too narrow, by our tests."], "structure": {"cell": {"a": 9.753, "c": 2.864}, "sites": [["Ge", "8h", 0.1493, 0.331, 0], ["O", "8h", 0.0422, 0.6617, 0], ["O", "8h", 0.2949, 0.6543, 0]], "relaxed_in": "r²SCAN", "starting_structure": "a calculated one from the Open Quantum Materials Database"}, "values": {"mean_charges_e": {"Ge": 2.55, "O": -1.28}, "mean_basin_volumes_Å3": {"Ge": 6.1, "O": 12.8}}, "ground_state": {"method": "r²SCAN", "program": "our DFT code", "energy_above_hull_meV_per_atom": 67, "magnetic_order": "none"}, "notes_on_the_results": {"notes": ["The basins leave out 7% of the cell, where the density is under 0.001 electrons per bohr³.", "The remaining notes are on the crystal's structure and ground state.", "The crystal lies 67 meV per atom above another structure of this formula, one from the Materials Project in space group P4_2/mnm."]}, "run_times": {"this_property": ["Our DFT code, r²SCAN single point with Bader charges (12 atoms, 324 k-points): 33 s on 4 vCPUs (Intel Xeon)."]}}